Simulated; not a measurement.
{"material": "amorphous Zn₆₂Ge₃₀In₈ oxide", "nominal_atomic_percent": {"Ge": 12.82, "In": 3.42, "O": 57.26, "Zn": 26.5}, "how_its_cells_were_made": "The learned potential PET-MAD-S 1.6 cooled 6 melts of about 101 atoms (starting temperature 3300 to 3400 K) at 72 to 75 K/ps, with its pressure corrected to DFT's, to 45% of their starting temperature, and then to 300 K in a few ps. VASP, in r²SCAN+rVV10 without spin, then relaxed each glass's atoms and volume at 0 K. Springs kept the hot anions from pairing. So fast a quench leaves more disorder than a real glass has, and the composition may really crystallise or unmix.", "cell": "Number 1 of 6. One cell's values scatter about the glass's.", "atoms_in_the_cell": {"Ge": 13, "In": 4, "O": 59, "Zn": 27}, "structure": {"method": "A learned potential's quench, last relaxed in r²SCAN+rVV10 by our DFT code.", "cubic_cell_side_angstrom": 10.874, "positions_angstrom": {"Ge": [[9.35, 10.06, 6.13], [10.44, 2.08, 10.64], [7.46, 3.57, 3.86], [7.65, 7.32, 5.8], [0.45, 1.3, 5.15], [6.52, 0.25, 10.37], [5.82, 8.38, 7.99], [4.51, 2.71, 6.86], [9.97, 2.54, 2.6], [0.85, 5.79, 2.67], [4.5, 8.54, 10.68], [7.34, 0.87, 2.37], [1.14, 5.52, 7.73]], "In": [[4.32, 5.73, 6.45], [4.32, 4.9, 9.74], [1.42, 9.98, 0.09], [5.96, 10.53, 5.6]], "O": [[2.92, 8.72, 9.94], [10.33, 0.38, 10.63], [9.06, 3.15, 10.83], [2.79, 5.17, 8.17], [2.09, 0.99, 4.75], [5.98, 4.39, 3.47], [3.71, 2.02, 2.44], [6.86, 1.4, 9.11], [1.88, 7.15, 2.35], [7.49, 8.11, 7.52], [4.91, 10.44, 10.25], [1.44, 8.78, 4.65], [4.54, 7.07, 3.56], [3.8, 3.52, 5.43], [4.33, 6.62, 0.07], [6.62, 1.38, 0.87], [8.9, 6.13, 6.7], [4.34, 7.48, 7.63], [9.1, 1.04, 2.37], [7.98, 6.31, 4.28], [6.34, 4.74, 10.19], [6.74, 1.92, 3.66], [0.46, 2.72, 9.31], [8.23, 3.64, 5.4], [7.94, 0.2, 6.14], [2.4, 9.97, 7.31], [10.74, 2.66, 4.18], [7.8, 9.92, 10.62], [5.8, 1.73, 6.22], [10.07, 10.07, 7.72], [0.36, 2.58, 1.36], [0.54, 4.41, 6.43], [3.04, 3.64, 10.72], [6.34, 6.04, 6.24], [2.07, 0.49, 9.59], [9.78, 8.53, 2.13], [6.51, 8.55, 5.05], [10.37, 10.72, 4.79], [0.15, 1.62, 6.82], [3.45, 1.84, 7.89], [1.81, 4.37, 3.02], [8.77, 3.83, 2.68], [2.57, 6.05, 5.47], [5.98, 8.08, 9.75], [4.3, 10.26, 4.32], [0.9, 7.24, 7.39], [6.97, 10.11, 2.76], [8.81, 6.63, 10.25], [10.74, 6.16, 4.12], [4.42, 8.85, 1.52], [0.06, 8.68, 10.05], [7.24, 7.15, 1.75], [9.26, 8.42, 5.5], [10.51, 5.76, 1.39], [5.22, 4.1, 7.71], [8.35, 3.31, 8.01], [10.71, 5.27, 8.88], [5.38, 10.03, 7.58], [1.57, 10.4, 2.07]], "Zn": [[3.04, 0.35, 2.98], [7.35, 3.18, 9.83], [2.47, 8.2, 8.09], [1.98, 4.25, 5.0], [7.54, 1.72, 7.26], [9.43, 9.85, 9.56], [4.66, 2.96, 3.69], [3.72, 6.91, 1.81], [9.7, 4.96, 5.31], [9.31, 6.75, 8.43], [0.31, 9.45, 3.16], [5.38, 8.91, 3.26], [9.05, 6.91, 2.87], [2.47, 3.16, 1.58], [7.35, 4.63, 7.03], [0.92, 0.21, 8.0], [6.28, 6.32, 3.3], [2.78, 7.49, 4.23], [6.91, 6.45, 10.84], [10.27, 7.53, 0.46], [7.93, 8.97, 1.47], [0.23, 7.59, 5.59], [3.77, 10.82, 8.57], [2.4, 2.41, 9.46], [9.78, 4.93, 10.6], [10.28, 3.24, 7.74], [2.69, 10.1, 5.47]]}}, "density": {"method": "The volume that VASP's r²SCAN+rVV10 gave after the learned potential's quench.", "known_error": "It was 4% from the measured density (root mean square) in 45 oxide glasses and dense films.", "g_per_cm3": 5.31}, "thermal_conductivity": {"method": "Calculated by the harmonic theory of Allen and Feldman, in r²SCAN+rVV10 without spin, by our plane-wave PAW DFT code. That relaxed the cell's atoms again at its volume, to 0.003 eV/Å, and found its force constants by perturbation theory, at 500 eV and Γ. They were interpolated to 4×4×4 wavevectors, with the long-ranged forces of the Born charges. A mode's diffusivity sums its couplings to the others by the heat flux, and we gave that sum's delta function a Gaussian's standard deviation of 0.94 meV, which is four spacings of the lower half of the modes. The modes have Bose–Einstein statistics, and the structure is frozen at every temperature. Anharmonicity, the long free paths of sound waves, any electrons' heat and a film's interfaces are left out.", "known_error": "It usually reads low, and it failed its check on films. For about 55 bulk oxide glasses at room temperature, it gave a median 0.8 of the measured value, and 0.65 to 1.1 for eight in ten. About a quarter of those were measured as diffusivities, which we multiplied by our own heat capacities. For 19 oxide and nitride films the median was 0.8 too, but that range was 0.5 to 1.6, and it predicted the changes between one laboratory's films no better than assuming none. In–Zn and In–Ga–Zn oxides read 0.45 to 0.75, and no oxide of Hf or Zr could be checked. Other temperatures are nearly unchecked, and the cold values can be much lower still, as Si₃N₄'s was at 100 K.", "at_300_k_w_per_m_k": 0.706, "along_x_y_and_z_at_300_k_w_per_m_k": [0.719, 0.7, 0.7], "by_temperature_w_per_m_k": {"100 K": 0.437, "150 K": 0.553, "200 K": 0.625, "250 K": 0.673, "300 K": 0.706, "400 K": 0.747, "500 K": 0.769, "600 K": 0.782}}, "dielectric_response": {"method": "Perturbation theory in r²SCAN+rVV10 by our DFT code, on a shifted 2×2×2 mesh, with the ions' part from the harmonic modes at Γ. One soft mode can dominate that part in a cell.", "known_error": "These weren't themselves checked against measurements. In 356 oxide cells both constants were a median 2% above those of a method in VASP, whose static constant erred by about 25% against measured oxides. That one was 1.6 to 1.8 times too high for five of nine films with much La or Zr, and only 0.4 to 0.6 of the four highest measured constants, those of Nb₂O₅, SrTa₂O₆, LaLuO₃ and a bismuth borate.", "electronic_dielectric_constant": 3.77, "static_dielectric_constant": 12.1, "mean_born_charges_e": {"Ge": 3.35, "In": 3.21, "O": -1.93, "Zn": 2.14}}, "run_times": ["r²SCAN+rVV10 relaxation, perturbation theory with a field and Allen–Feldman sums in our DFT code (103 atoms): 655 s on 16 vCPUs (AMD EPYC)."]}